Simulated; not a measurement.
{"formula": "PuNCl", "space_group": "R-3m", "property": "Bader charges", "method": {"name": "r²SCAN+rVV10, with Bader's analysis of the density", "program": "our DFT code", "known_error": "In our tests on over 100 crystals, our DFT code's and VASP's mean charges of an element differed by 0.01 e in the median, and by about 0.3 e at most, in perchlorates, where our DFT code's match a calculation with all the electrons."}, "notes": ["A Bader charge is not an oxidation state: in a salt it's usually smaller, and in an alloy it also counts how the atoms share the space.", "Our own script averages the atoms' charges, and gives any maximum of the density on a bond between two like atoms of a non-metal or metalloid to those atoms.", "The remaining notes are on the crystal's structure and ground state.", "A partly filled 5f shell has several states in r²SCAN, and a calculation can end in one that is up to 0.1 eV per atom above the lowest, with another gap and another ranking of the magnetic orders.", "r²SCAN puts the filled 5f levels of plutonium too high and the empty ones too low, so the real gap may be much wider than r²SCAN's, as it was by 1.5 to 2 eV in our tests of three dioxides.", "r²SCAN+rVV10 can choose the wrong magnetic order, or give one to a crystal that really has none."], "caution": "The crystal's structure or ground state is in some doubt; see the notes after the results.", "structure": {"cell": {"a": 3.831, "c": 27.995}, "sites": [["Pu", "6c", 0, 0, 0.2168], ["N", "6c", 0, 0, 0.1367], ["Cl", "6c", 0, 0, 0.3852]], "relaxed_in": "r²SCAN+rVV10", "starting_structure": "a calculated one, made by putting other elements into a structure from the Materials Project or the Crystallography Open Database and relaxing it with the learned potential PET-OMat"}, "values": {"mean_charges_e": {"Pu": 2.13, "N": -1.46, "Cl": -0.67}, "mean_basin_volumes_Å3": {"Pu": 17.2, "N": 13.0, "Cl": 28.9}}, "ground_state": {"method": "r²SCAN+rVV10", "program": "our DFT code", "energy_above_hull_meV_per_atom": null, "magnetic_order": "ferromagnetic", "kind_of_order_is_decided_in_this_method": false}, "notes_on_the_results": {"notes": ["The remaining notes are on the crystal's structure and ground state.", "The ground state's moments on plutonium are the spins alone, without the orbital moments that spin–orbit coupling brings. The real moments on plutonium, and their order, may be quite different, or they may vanish.", "The magnetic order is undecided, since the lowest states are too close to rank with confidence.", "An order of the f orbitals strains the crystal by up to 0.6% and shifts atoms by up to 0.04 Å, which is averaged out in the structure that is given.", "The f electrons can settle in several states here, and a plain start needn't reach the lowest. So after a first relaxation and search of the magnetic orders, our DFT code searched for it, on coarse settings and with no symmetry imposed. The r²SCAN+rVV10 structure and order were then found again, starting from that search's orbitals, which may have less symmetry than the structure that is given. A lower state may still exist, as in a larger cell. The crystal isn't compared with competing phases, since their orbitals weren't searched in that way. Even so, it lies at least about 8 meV per atom above another structure of this formula, one built by analogy with a form of UNCl. The ground state wasn't run with spin–orbit coupling, since such a run can't be started from chosen orbitals here."]}, "run_times": {"this_property": ["Our DFT code, r²SCAN+rVV10 single point with Bader charges (6 atoms, 320 k-points, spin-polarised): 13 min on 4 vCPUs (Intel Xeon)."]}}